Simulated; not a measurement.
{"formula": "MgMnV(PO4)2F2", "space_group": "P-1", "property": "surface energy and work function", "of": {"face": "(0 0 1)", "terminations": ["O, with V at 0.73 Å beneath it as cut", "O, with PF at 0.78 Å, O at 1.56 Å and O at 1.80 Å beneath it as cut"]}, "method": {"name": "r²SCAN on a slab", "program": "dft", "known_error": "In our r²SCAN tests on four faces of Fe and Ni, work functions were 0.25 to 1.0 eV too low, and Fe's mean surface energy matched measurement; other magnets' are untested."}, "notes": ["The slab was started in the crystal's magnetic order, and no other was tried at the face.", "The surface stress is rough: in our test on one face of a metal, it went from 0.8 to 1.9 N/m with the mesh and the thickness.", "The moments are sizes, for each element's outermost atoms, however deep those lie. Each is within a sphere whose radius is about 0.4 of its atom's shortest bond, so a change in that bond at the face changes the value by that alone.", "The cut parts a slightly buckled plane of atoms, and a face that ends in the whole plane can have very different values.", "The cut breaks 3.6 P–O (1.53 Å), 3.6 V–F (1.99 Å) and 3.6 V–O (1.97 Å) bonds per nm², for the two new faces together.", "The slab's two sides differ, so its energy and stress are their means, and any pair of numbers is in the order of the terminations.", "In r²SCAN+U (U = 1.7 eV on Mn and 1 eV on V) the crystal has a gap of 0.45 eV. Here it's relaxed and cut without the U, which our slabs keep only for closed shells, or for magnets with a clear gap. The slab's d or f electrons may still have settled in other orbitals than the crystal's, which isn't checked directly.", "The slab's atoms weren't shaken in DFT, so any distortion that orders the orbitals at the face may have been missed. In our tests with a U on six faces whose ions have a choice of orbitals, shaking lowered two surface energies, by 12 and 23%.", "The slab is bare and stoichiometric. A learned potential (PET-OMat) chose its cut and starting positions, from which r²SCAN relaxed it, with its middle held. A reconstruction may have been missed, and no other thickness was tried.", "The remaining notes are on the crystal's structure and ground state.", "Without a U, r²SCAN can turn an insulating oxide or halide with moments into a metal.", "r²SCAN can give a metal moments that are too large, or that the real one lacks, and can choose the wrong order."], "caution": "Some of these results are doubtful; see the notes after them.", "structure": {"cell": {"a": 5.114, "b": 5.394, "c": 7.205, "alpha": 70.27, "beta": 71.11, "gamma": 90.31}, "sites": [["Mg", "1a", 0, 0, 0], ["Mn", "1c", 0, 0.5, 0], ["V", "1f", 0.5, 0, 0.5], ["P", "2i", 0.3901, 0.6138, 0.2505], ["O", "2i", 0.1875, 0.6837, 0.126], ["O", "2i", 0.306, 0.3023, 0.9109], ["O", "2i", 0.3411, 0.3176, 0.3714], ["O", "2i", 0.3439, 0.7868, 0.385], ["F", "2i", 0.1546, 0.8904, 0.7527]], "relaxed_in": "r²SCAN", "starting_structure": "a calculated one from the Materials Project", "slab": {"atoms": 60, "thickness_A": 12.7, "surface_cell": {"a": 5.11, "b": 10.79, "gamma": 89.7}}}, "values": {"mean_surface_energy_J_per_m2": 1.14, "work_function_eV": [6.38, 7.61], "mean_tensile_surface_stress_averaged_over_directions_N_per_m": -1.3, "outer_atoms_move_out_from_slab_middle_A": [{"O": 0.46}, {"O": 0.72}], "moment_within_spheres_of_topmost_atoms_μB": [{"V": 0.68, "Mn": 3.86}, {"V": 1.24, "Mn": 3.89}], "their_moment_within_spheres_in_the_crystal_μB": [{"V": 1.32, "Mn": 3.59}, {"V": 1.32, "Mn": 3.59}]}, "ground_state": {"method": "r²SCAN", "program": "dft", "energy_above_hull_meV_per_atom": 44, "magnetic_order": "antiferromagnetic", "kind_of_order_is_decided_in_this_method": false}, "notes_on_the_results": {"notes": ["Relaxing moves O atoms by up to 2.0 Å, so the values are of a face that has rearranged, and may no longer end as it was cut.", "Another cut of this face gives 1.11 J/m², as the mean of its two sides.", "Another cut of this face, which the learned potential puts about as low or lower, wasn't calculated to the end or failed a check.", "The remaining notes are on the crystal's structure and ground state.", "Learned potentials relaxed some other structures of this formula and put them higher, and DFT didn't calculate them, so one may still be lower.", "The magnetic order is undecided, since the lowest states are too close to rank with confidence.", "The ground state's Fermi level lies about 0.4 eV above a gap of about 1.0 eV, with 4 electrons between them for every 30 atoms, and about 0.4 eV below a gap of about 0.5 eV, with 2 holes between them for every 30 atoms."]}, "run_times": {"this_property": ["The learned potential PET-OMat, first guess at the structure, which DFT may not use (30 atoms): 10 s on 4 vCPUs (AMD EPYC).", "The learned potential PET-OMat, screening and relaxations of candidate slabs, 4 runs: from 2.2 min (at most 96 atoms, 1 face) to 11 min (at most 190 atoms, 8 faces) on 16 vCPUs, summing to 28 min.", "r²SCAN relaxation in a fixed cell, 6 runs (spin-polarised, cell with vacuum): from 4.0 min (60 atoms, 32 k-points, 11 steps) to 12 min (90 atoms, 24 k-points, 11 steps) on 16 vCPUs, summing to 41 min.", "r²SCAN single point, 9 runs (spin-polarised): from 3.4 min (30 atoms, 660 k-points) to 14 min (60 atoms, 66 k-points, cell with vacuum) on 16 vCPUs, summing to 66 min.", "Together these used 36 vCPU-hours.", "These runs were for 6 cuts of its faces together."]}}